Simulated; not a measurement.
{"formula": "FeScIn2O6", "space_group": "R3", "property": "electronic permittivity and Born charges", "method": {"name": "HSE06 perturbation theory, with the ions held, on the structure from r²SCAN+U (U = 2.5 eV on Fe), in its magnetic order and averaged over that order's domains", "program": "dft", "known_error": "In our tests of HSE06 on 15 magnetic insulators, beside four in which it gave no value or didn't finish, the electronic permittivity was typically 6% from the measured one, and no crystal's mean error was much over 10%, except in two compounds of Eu, whose values were 20 and 51% too high."}, "notes": ["The indices and the reflectance, at normal incidence, hold well below the gap and above the vibrations, and the polarisability is by Clausius and Mossotti's relation. A single permittivity is a mean over directions, and the single index and the reflectance follow from the mean electronic permittivity. The principal indices are listed lowest first, and the birefringence is their spread.", "Tensors have x along a and y in the plane of a and b, and a Born tensor is that of the atom at its site's listed position, with a row for each direction of the field. An element's sites are numbered in the structure's order.", "The structure's stability wasn't tested in HSE06.", "The remaining notes are on the crystal's structure and ground state.", "In our tests on oxides, the gap in r²SCAN with a U missed measured ones by 0.5 eV on average, and was about as often too wide as too narrow.", "r²SCAN+U can choose the wrong magnetic order, or give one to a crystal that really has none."], "structure": {"cell": {"a": 5.354, "c": 14.276}, "sites": [["Fe", "3a", 0, 0, 0], ["Sc", "3a", 0, 0, 0.4984], ["In", "3a", 0, 0, 0.2136], ["In", "3a", 0, 0, 0.7123], ["O", "9b", 0.0159, 0.3768, 0.2695], ["O", "9b", 0.0183, 0.7146, 0.1005]], "relaxed_in": "r²SCAN+U (U = 2.5 eV on Fe)", "starting_structure": "a calculated one from the Alexandria database"}, "values": {"electronic_permittivity": 4.45, "refractive_index": 2.11, "principal_refractive_indices": [2.061, 2.132, 2.132], "birefringence": 0.071, "reflectance_below_the_gap": 0.127, "electronic_polarisability_Å3_per_formula_unit": 15.1, "electronic_permittivity_tensor": [[4.55, 0, 0], [0, 4.55, 0], [0, 0, 4.25]], "born_charges_e": [{"site": "Fe", "mean": 3.77, "tensor": [[3.86, 0.02, 0], [-0.02, 3.86, 0], [0, 0, 3.57]]}, {"site": "Sc", "mean": 3.98, "tensor": [[4.06, 0.14, 0], [-0.14, 4.06, 0], [0, 0, 3.81]]}, {"site": "In1", "mean": 3.44, "tensor": [[3.42, -0.04, 0], [0.04, 3.42, 0], [0, 0, 3.49]]}, {"site": "In2", "mean": 3.39, "tensor": [[3.52, -0.06, 0], [0.06, 3.52, 0], [0, 0, 3.12]]}, {"site": "O1", "mean": -2.43, "tensor": [[-2.69, -0.23, 0.66], [-0.19, -2.29, -0.05], [0.73, -0.12, -2.31]]}, {"site": "O2", "mean": -2.43, "tensor": [[-2.61, 0.24, -0.63], [0.24, -2.33, -0.03], [-0.72, -0.1, -2.35]]}]}, "ground_state": {"method": "r²SCAN+U", "program": "dft", "energy_above_hull_meV_per_atom": 55, "magnetic_order": "antiferromagnetic"}, "run_times": {"this_property": ["HSE06 single point (20 atoms, 18 k-points, spin-polarised): 25 s on 16 vCPUs (AMD EPYC).", "HSE06 DFPT permittivity and Born charges with their ground state (20 atoms, 18 k-points, further k-points of its own for the field's response, spin-polarised): 3.3 min on 32 vCPUs (AMD EPYC).", "Together these used 1.9 vCPU-hours."]}}